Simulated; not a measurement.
{"formula": "IrBiP", "space_group": "P2_1/c", "property": "band gap under pressure", "method": {"name": "r²SCAN, from cells of slightly less and more volume with the shape and atoms relaxed, at 0 K", "program": "dft", "known_error": "In our tests of r²SCAN on nine mostly stiff crystals without moments, the gap's dE/d ln V was on average 1.0 eV from the measured one and its dE/dP 7 meV per GPa, though a soft crystal's error per GPa can be many times that."}, "notes": ["The slopes leave out spin–orbit coupling, which can change them.", "The remaining notes are on the crystal's structure and ground state.", "Without spin–orbit coupling, the gap in r²SCAN of a compound of Pb, Bi or Po can be far wider than the real one, as it is in PbTe and Bi₂Te₃."], "values": {"gap_slope_with_pressure_meV_per_GPa": 20.0, "gap_slope_with_log_volume_eV": -2.83, "least_direct_gap_slope_with_log_volume_eV": -2.56, "hydrostatic_bulk_modulus_GPa": 141}, "structure": {"cell": {"a": 6.415, "b": 6.31, "c": 6.387, "beta": 112.63}, "sites": [["Ir", "4e", 0.1953, 0.0253, 0.2001], ["Bi", "4e", 0.3444, 0.6243, 0.1426], ["P", "4e", 0.1435, 0.14, 0.8321]], "relaxed_in": "r²SCAN", "starting_structure": "a calculated one from the Open Quantum Materials Database"}, "ground_state": {"method": "r²SCAN", "program": "dft", "energy_above_hull_meV_per_atom": 9, "band_gap_eV": 0.22, "band_gap_with_spin_orbit_eV": 0.24, "magnetic_order": "none"}, "notes_on_the_results": {"notes": ["With 1% less and more volume (steps of 0.01 in ln V), and the shape and atoms relaxed, the pressure changes by +1.45 and −1.38 GPa, which is a bulk modulus of 141 GPa. Each 1% of volume changes a by 0.36%, b by 0.28% and c by 0.31%, and the angles too.", "The r²SCAN gap changes by +28 meV when squeezed and by −28 meV when stretched, so dE/d ln V is −2.83 eV and dE/dP is 20.0 meV per GPa.", "The least direct gap changes by +26 meV when squeezed and by −25 meV when stretched, so its dE/d ln V is −2.56 eV and its dE/dP is 18.1 meV per GPa."]}, "run_times": {"this_property": ["r²SCAN relaxation in a fixed cell, 7 runs (12 atoms, 180 k-points): from 14 s (1 step) to 28 s (5 steps) on 16 vCPUs (AMD EPYC), summing to 2.5 min.", "r²SCAN single point with band energies, 3 runs (12 atoms, 96 k-points, bands at 185 k-points): 14 to 16 s each on 16 vCPUs (AMD EPYC), summing to 46 s.", "Together these used 52 vCPU-minutes."]}}